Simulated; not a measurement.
{"formula": "RbLiPb2Br6", "space_group": "R3", "property": "refractive index and optical absorption", "method": {"name": "r²SCAN with spin–orbit coupling, by independent particles, with the shift that would give HSE06's gap without the coupling, and without excitons, local fields or phonons", "program": "dft", "known_error": "In our tests it missed 15 measured gaps of compounds of Tl, Pb or Bi by 0.4 eV on average, mostly too low, and eight refractive indices were 4% too high."}, "notes": ["Each transition is smeared by 0.1 eV, which limits how well an onset is placed.", "If this is a halide perovskite, its gap with the coupling is far too narrow: in our tests by 0.5 eV with germanium, and in static cubic cells by 1.1 to 2.1 with tin and 1.5 with lead.", "The remaining notes are on the crystal's structure and ground state.", "Without spin–orbit coupling, the gap in r²SCAN+rVV10 of a halide of Tl or Pb is typically about 10% too narrow.", "With spin–orbit coupling a gap in r²SCAN+rVV10 is usually too narrow, so it needn't be nearer the real one than the gap without."], "caution": "Some of these results are doubtful; see the notes after them.", "structure": {"cell": {"a": 7.63, "c": 20.463}, "sites": [["Rb", "3a", 0, 0, 0], ["Li", "3a", 0, 0, 0.4757], ["Pb", "3a", 0, 0, 0.2822], ["Pb", "3a", 0, 0, 0.7984], ["Br", "9b", 0.0115, 0.3567, 0.2157], ["Br", "9b", 0.0279, 0.6118, 0.0548]], "relaxed_in": "r²SCAN+rVV10", "starting_structure": "a calculated one from the Alexandria database"}, "values": {"refractive_index_at_long_wavelengths": 2.09, "electronic_permittivity": 4.35, "refractive_index_at_589_nm": 2.25, "birefringence_at_long_wavelengths": 0.004, "birefringence_at_589_nm": 0.0, "abbe_number": null, "onset_of_direct_absorption_at_1_per_μm_eV": 2.54, "onset_above_band_gap_eV": 0.05, "onset_of_direct_absorption_at_10_per_μm_eV": 3.13, "direct_absorption_at_589_nm_per_μm": 0, "efficiency_of_an_ideal_solar_cell_0.5_μm_thick_by_direct_absorption_percent": 10.9}, "ground_state": {"method": "r²SCAN+rVV10", "program": "dft", "energy_above_hull_meV_per_atom": 78, "magnetic_order": "none"}, "notes_on_the_results": {"notes": ["Every transition is moved up by 0.35 eV, which without the coupling would make the least direct gap 3.62 eV, as in HSE06. The coupling narrows r²SCAN's least direct gap by 1.09 eV, to 2.18 eV, which the shift makes 2.53 eV. It narrows r²SCAN's band gap by 1.01 eV, and the same change turns the 3.50 eV in HSE06 into 2.48 eV.", "The polarisations' onsets lie close together: their spread, from where one reaches 1 per μm to where all do, is 0.02 eV.", "Up to 10 eV, the mean ε₂, smoothed by 0.1 eV, has peaks of 3.0 at 3.4 eV and 4.6 at 4.3 eV.", "The index rises by 0.2153 from 656 to 486 nm, for an Abbe number of 5.8, which doesn't count, since the crystal absorbs at or near those wavelengths.", "Sunlight (AM1.5G) offers 6.4 mA/cm² above the band gap of 2.48 eV, of which a film 500 nm thick on a mirror, with no reflection at its front, absorbs 5.4. With only the radiative loss of a perfect absorber with that gap, a film's efficiency would be 10.9%.", "Without the coupling, by the same functional and shift, absorption would reach 1 per μm at 3.62 eV, which is 0.12 eV above its band gap of 3.50 eV; the index at 589 nm would be 2.13; the Abbe number would be 13.1; a film's efficiency would be 0.8%."]}, "run_times": {"this_property": ["r²SCAN single point, 2 runs (10 atoms): 8 s (3×3×3 k-mesh) and 15 s (5×5×5 k-mesh) on 4 vCPUs (Intel Xeon).", "r²SCAN single point with band energies, 4 runs (10 atoms, 3×3×3 k-mesh): from 11 s (bands at 4 k-points) to 31 s (bands at 51 k-points) on 4 vCPUs (Intel Xeon), summing to 82 s.", "HSE06 single point with band energies (10 atoms, 16 k-points, bands at 2 k-points): 21 s on 16 vCPUs (Intel Xeon).", "r²SCAN+SOC single point with band energies (10 atoms, 3×3×3 k-mesh, with a search for the band edges over many further k-points): 7 s on 16 vCPUs (Intel Xeon).", "r²SCAN+SOC single point with independent-particle optics (10 atoms, 4×4×4 k-mesh, 12×12×12 k-mesh for the optics, 202 bands): 7.6 min on 16 vCPUs (Intel Xeon).", "r²SCAN single point with independent-particle optics (10 atoms, 4×4×4 k-mesh, 12×12×12 k-mesh for the optics, 101 bands): 75 s on 16 vCPUs (Intel Xeon).", "r²SCAN single point with independent-particle optics (10 atoms, 4×4×4 k-mesh, 101 bands, k·p interpolation between the k-points): 70 s on 4 vCPUs (Intel Xeon).", "Together these used 2.7 vCPU-hours."]}}